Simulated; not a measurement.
{"formula": "Ca2SnS4", "space_group": "Pbam", "property": "Mössbauer parameters", "of": {"nucleus": "119Sn"}, "method": {"name": "r²SCAN", "program": "dft", "known_error": "In our tests its isomer shifts missed 27 measured ones by 0.12 mm/s on average, and its splittings were typically a quarter off, and too large for tin(II)."}, "notes": ["The parameters are for atoms at rest. Velocities are for the γ ray of 23.87 keV. The splitting has the sign of eQVzz, for the excited level's tabulated quadrupole moment Q of −132 mb (Stone, IAEA, INDC(NDS)-0833, 2021).", "The isomer shift is against CaSnO₃ or SnO₂, from the density at the nucleus by a straight line that is fitted to the measured shifts of 27 sites. How well it ranks similar crystals hasn't been tested.", "Spin–orbit coupling is left out, which can move the gradients at and beside Sn. In our tests it moved some heavy elements' by next to nothing, and Bi's in Bi₂Se₃ by over half.", "The remaining notes are on the crystal's structure and ground state.", "The gap in r²SCAN is typically 20 to 30% too narrow, by our tests."], "caution": "The crystal's structure or ground state is in some doubt; see the notes after the results.", "values": {"sites": {"Sn": {"isomer_shift_mm_per_s": 1.15, "quadrupole_splitting_mm_per_s": 0.98, "Vzz_1e21_V_per_m2": -11.7, "asymmetry": 0.26, "Vzz_axis": "towards a neighbouring S"}}}, "structure": {"cell": {"a": 7.079, "b": 11.453, "c": 3.948}, "sites": [["Ca", "4g", 0.0929, 0.3155, 0], ["Sn", "2b", 0, 0, 0.5], ["S", "4g", 0.2353, 0.0509, 0], ["S", "4h", 0.1254, 0.7971, 0.5]], "relaxed_in": "r²SCAN", "starting_structure": "a calculated one from the Alexandria database"}, "ground_state": {"method": "r²SCAN", "program": "dft", "energy_above_hull_meV_per_atom": 20, "magnetic_order": "none"}, "notes_on_the_results": {"notes": ["By Löwdin's projections, Sn's valence shell holds 1.16 s and 1.95 p electrons, of which the p orbital along the axis of Vzz holds 0.67 electrons, and the two across it 0.64 each on average. These counts move charge from anions to cations, so they compare only between sites with like neighbours, and to about 0.03 electron. In our tests an imbalance of under 0.2 electron followed the gradient poorly. In a few test crystals an s electron was worth about +3.6 mm/s of shift, and a p electron −0.4.", "The remaining notes are on the crystal's structure and ground state.", "Another structure of this formula, one from the Materials Project in space group Pnma, lies 19 meV per atom below the crystal."]}, "run_times": {"this_property": ["r²SCAN single point with electric field gradients (14 atoms, 120 k-points): 17 s on 4 vCPUs (AMD EPYC).", "r²SCAN single point (14 atoms, 120 k-points): 19 s on 4 vCPUs (AMD EPYC).", "Together these used 2.4 vCPU-minutes."]}}